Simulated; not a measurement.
{"formula": "MgZn2BeO4", "space_group": "I-42m", "property": "large polarons", "method": {"name": "r²SCAN, by Fröhlich's model and Feynman's solution of it, from the band masses, the Born charges and the vibrations at Γ", "program": "dft", "known_error": "In our tests on six simple semiconductors and halides, the electrons' coupling lay within 20% of the value that follows from measurements in five (listed by Devreese, arXiv:cond-mat/0004497) and was half of it in CuCl (whose measured phonon we took from memory), and holes, edges of d or f bands and compounds of Pb, Bi or Po weren't tested."}, "notes": ["Masses are in electron masses, at the polar phonons' energy from each band edge, and α is the Fröhlich coupling. The model leaves out short-range forces, which can trap a carrier whatever its α.", "The remaining notes are on the crystal's structure and ground state.", "The gap in r²SCAN is typically 20 to 30% too narrow, by our tests."], "structure": {"cell": {"a": 4.387, "c": 8.591}, "sites": [["Mg", "2a", 0, 0, 0], ["Zn", "4d", 0, 0.5, 0.25], ["Be", "2b", 0, 0, 0.5], ["O", "8i", 0.2212, 0.2212, 0.3888]], "relaxed_in": "r²SCAN", "starting_structure": "a calculated one from the Alexandria database"}, "values": {"electron_frohlich_coupling": 1.15, "electron_polaron_binding_meV": 98, "electron_polaron_mass_m_e": 0.41, "hole_frohlich_coupling": 2.64, "hole_polaron_binding_meV": 229, "hole_polaron_mass_m_e": 4.1, "mean_longitudinal_polar_phonon_meV": 84}, "ground_state": {"method": "r²SCAN", "program": "dft", "energy_above_hull_meV_per_atom": 76, "magnetic_order": "none"}, "notes_on_the_results": {"notes": ["ε∞ is 3.50 and ε₀ is 7.74, and 1/ε∞ − 1/ε₀, as a mean over directions, is 0.156. The longitudinal polar modes that screen most lie between 58 and 99 meV.", "Electrons, at Γ: the conductivity mass is 0.34, and α uses ⟨√m⟩² = 0.33. Summed over the polar modes, α is 1.15, and with a mean phonon of 84 meV the length √(ħ/2mω) is 11.8 Å. The polaron is bound by 98.0 meV, and its mass is 0.41.", "Holes, at Γ: the conductivity mass is 2.3, and α uses ⟨√m⟩² = 1.7, over 2 bands. Summed over the polar modes, α is 2.64, and with a mean phonon of 84 meV the length √(ħ/2mω) is 5.2 Å. The polaron is bound by 229 meV, and its mass is 4.1. The bands' mixing, which is left out, would make the polaron heavier. By direction and band, the masses run from about 0.42 to 5.8 or more, so one mass stands for them only roughly. So heavy a carrier, with so short a length, may really be a small polaron, which this model doesn't describe. The band is no ellipsoid, and by a rough estimate its warping could change the polaron's mass by a tenth to a fifth.", "Each band within 0.12 eV of an edge is calculated out to 0.4 Å⁻¹ from it, and interpolated smoothly between the calculated directions. The conductivity mass is from the carriers' mean squared speed in those bands, by Boltzmann's weights. Their kT is set to two fifths of the phonons' energy, so that a parabolic band's current would be carried at that energy.", "For the coupling and the range of masses, a band is taken as a parabola in each direction, which understates α and the polaron's mass where it flattens further out. Where it doesn't reach the phonons' energy, the parabola is fitted where it comes nearest to that, and is rough. In the coupling, a split-off band counts by its Boltzmann factor at 300 K, or is left out if it's over 0.04 eV away and flat in some direction. A polaron's mass is the conductivity mass times the factor that Feynman's whole solution gives for the ellipsoid that best fits its band."]}, "run_times": {"this_property": ["r²SCAN DFPT Γ-point phonons, permittivity and Born charges with their ground state (8 atoms, 200 k-points, further k-points of its own for the field's response): 15 s on 16 vCPUs (AMD EPYC).", "r²SCAN single point with band energies (8 atoms, 128 k-points, bands at 49 k-points): 7 s on 4 vCPUs (AMD EPYC).", "Together these used 4.5 vCPU-minutes."]}}